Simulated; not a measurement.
{"series": "F, at the vacancy that O122 leaves in a stack of amorphous Al₂O₃ on amorphous InGa₃Zn₂O₈, and in stacks made from the same glass, by the channel's share of In among In and Ga", "what_changes": "the channel's share of In among In and Ga, and with it the glass's own bonds and built-in field, as it rearranged when its cations were replaced. So a change between members is partly an accident of this small cell, and needn't have the sign of the mean over a film", "about": "These values are gathered from the members' own records, and the series may have further members that aren't given here. A pair of members is compared in the methods that have both. The methods disagree on it if two put it in opposite orders, each by more than any stated margin, and it's otherwise too close to tell if one is within that margin. Signs are counted likewise. A percentage is null where the mean size is within the margin. Agreement between methods doesn't show that they're right.", "quantities": [{"quantity": "the binding energy against the free atoms or radicals, in eV, with the Fermi level at mid-gap in the material that each member names", "methods_and_checks": [{"for": ["50%: a vacancy of O, with amorphous InGaZnO₄"], "about": "Plane-wave PAW DFT, with waves that fade out about a cutoff of 510 eV and end at 561, the one k-point (¼, ¼, ¼) and 0.01 eV of Gaussian smearing. The meta-GGA r²SCAN and the screened hybrid HSE06 each relaxed all the atoms, at a fixed lattice. The learned potential PET-MAD proposed the forms. Each defect is in its lowest held charge, and a group such as OH is whole unless a note says otherwise. A layer's band edges are calculated apart, in the same functional on a k-mesh, and lined up by the potential at its inner atoms. They are the bulk material's, and lack a thin layer's confinement, though a monolayer's are those of the lone sheet. A crystal's have r²SCAN's shift from spin–orbit coupling, which nothing else has, and a glass's lie in the tails of its bands. Against 10 measured activation energies of H₂'s reaction with dangling bonds and of the H's loss, with zero-point terms, HSE06 was 0.35 eV off on average (16% of their size). That missed our marks, but beat predicting no change between like cases. The others' mean misses were: HISS 0.36 eV (17%), r²SCAN 0.39 eV (18%). At the Si and Ge of a channel, its barriers counted from H₂ in the gas were on average 0.33 eV too low (21%), and its energies to free an H atom 0.48 eV too high (18%). Some of the measured barriers count from H₂ dissolved in the oxide, which could move that first error by 0.1 eV (6%) either way. Those are all in Si, SiGe, SiC or SiO₂, and no other material's, passivant's or step's energy was checked. r²SCAN's anharmonic X–H stretches were on average 2.6% from 12 measured ones, some of them on free surfaces. That failed our check, as it did no better between like cases than predicting no change. Against 10 measured levels of dangling bonds at Si and SiC under SiO₂, HSE06 was 0.58 eV off on average (28% of the gap). That failed our check, as it did no better between like cases than predicting no change. On Si its +1/0 levels were on average 0.31 eV too low (28%), and its 0/−1 levels 0.13 eV too high (12%). On SiC those of a C adatom over a second-layer C, which may not be the measured centre, were 2.01 eV too high (62%). Against 46 measured levels of main-group defects in bulk crystals, placed in the middle of such stacks' channels, HSE06 gave a value for 43, and was 0.13 eV off on average (7% of the gap). That missed our marks, but beat predicting no change between like cases. Against 24 measured levels of transition metals placed likewise, HSE06 was 0.18 eV off on average (13% of the gap). That passed our check. Against 9 measured levels in insulators, which are less surely assigned, HSE06 gave a value for 7, and was 0.54 eV off on average (8% of the insulator's calculated gap), mostly too low. That missed our marks, but beat predicting no change between like cases. Against 36 measured valence offsets at insulators, HSE06 was 0.73 eV off on average (36% of their size), mostly too low. That missed our marks, but beat predicting no change between like cases. HSE06's isotropic hyperfine couplings were a median of 22% from 9 measured ones. That missed our marks, but beat predicting no change between like cases. For amorphous Al₂O₃ on amorphous InGaZnO₄, the HSE06 barrier for holes from amorphous InGaZnO₄ into amorphous Al₂O₃, as a mean over its interfaces, is 1.21 eV (127%) under one laboratory's measurement, and has the opposite sign, so which side's band edge is the higher is probably wrong here."}, {"for": ["75%: a vacancy of O, with amorphous In₃GaZn₂O₈"], "about": "Plane-wave PAW DFT, with waves that fade out about a cutoff of 510 eV and end at 561, the one k-point (¼, ¼, ¼) and 0.01 eV of Gaussian smearing. The meta-GGA r²SCAN and the screened hybrid HSE06 each relaxed all the atoms, at a fixed lattice. The learned potential PET-MAD proposed the forms. Each defect is in its lowest held charge, and a group such as OH is whole unless a note says otherwise. A layer's band edges are calculated apart, in the same functional on a k-mesh, and lined up by the potential at its inner atoms. They are the bulk material's, and lack a thin layer's confinement, though a monolayer's are those of the lone sheet. A crystal's have r²SCAN's shift from spin–orbit coupling, which nothing else has, and a glass's lie in the tails of its bands. Against 10 measured activation energies of H₂'s reaction with dangling bonds and of the H's loss, with zero-point terms, HSE06 was 0.35 eV off on average (16% of their size). That missed our marks, but beat predicting no change between like cases. The others' mean misses were: HISS 0.36 eV (17%), r²SCAN 0.39 eV (18%). At the Si and Ge of a channel, its barriers counted from H₂ in the gas were on average 0.33 eV too low (21%), and its energies to free an H atom 0.48 eV too high (18%). Some of the measured barriers count from H₂ dissolved in the oxide, which could move that first error by 0.1 eV (6%) either way. Those are all in Si, SiGe, SiC or SiO₂, and no other material's, passivant's or step's energy was checked. r²SCAN's anharmonic X–H stretches were on average 2.6% from 12 measured ones, some of them on free surfaces. That failed our check, as it did no better between like cases than predicting no change. Against 10 measured levels of dangling bonds at Si and SiC under SiO₂, HSE06 was 0.58 eV off on average (28% of the gap). That failed our check, as it did no better between like cases than predicting no change. On Si its +1/0 levels were on average 0.31 eV too low (28%), and its 0/−1 levels 0.13 eV too high (12%). On SiC those of a C adatom over a second-layer C, which may not be the measured centre, were 2.01 eV too high (62%). Against 46 measured levels of main-group defects in bulk crystals, placed in the middle of such stacks' channels, HSE06 gave a value for 43, and was 0.13 eV off on average (7% of the gap). That missed our marks, but beat predicting no change between like cases. Against 24 measured levels of transition metals placed likewise, HSE06 was 0.18 eV off on average (13% of the gap). That passed our check. Against 9 measured levels in insulators, which are less surely assigned, HSE06 gave a value for 7, and was 0.54 eV off on average (8% of the insulator's calculated gap), mostly too low. That missed our marks, but beat predicting no change between like cases. Against 36 measured valence offsets at insulators, HSE06 was 0.73 eV off on average (36% of their size), mostly too low. That missed our marks, but beat predicting no change between like cases. HSE06's isotropic hyperfine couplings were a median of 22% from 9 measured ones. That missed our marks, but beat predicting no change between like cases."}], "members": [{"member": "50%: a vacancy of O, with amorphous InGaZnO₄", "note": "At mid-gap HSE06 has the charge +2 when bare, and +1 with the passivant. Bare: In charge +2 the atoms ended in different forms in HSE06 and r²SCAN, so part of their difference is one of structure. ", "HSE06": 4.66, "HISS": 4.65, "r²SCAN": 5.34}, {"member": "75%: a vacancy of O, with amorphous In₃GaZn₂O₈", "note": "At mid-gap HSE06 has the charge +2 when bare, and +1 with the passivant. Bare: In r²SCAN charge +2 lies 1.57 eV lower, by its relaxation alone, once the defect has moved to a site nearby, which isn't counted here.", "HSE06": 4.48, "HISS": 4.59, "r²SCAN": 5.14}], "agreement": {"margin": 0.05, "all methods": {"on_each_member's_sign": {"agree": 2, "disagree": 0}, "on_each_pair's_order": {"agree": 1, "disagree": 0}}, "HISS against HSE06": {"on_each_member's_sign": {"agree": 2, "disagree": 0}, "on_each_pair's_order": {"agree": 1, "disagree": 0}, "mean_difference": 0.05, "mean_absolute_difference_as_percent_of_the_mean_size": 1.3, "mean_absolute_difference_in_changes_between_members_as_percent_of_their_mean_size": 66.7}, "r²SCAN against HSE06": {"on_each_member's_sign": {"agree": 2, "disagree": 0}, "on_each_pair's_order": {"agree": 1, "disagree": 0}, "mean_difference": 0.67, "mean_absolute_difference_as_percent_of_the_mean_size": 14.7, "mean_absolute_difference_in_changes_between_members_as_percent_of_their_mean_size": 11.1}}}, {"quantity": "the energy that passivation takes up, in eV, with atoms exchanged with their elements and the Fermi level at mid-gap in the material that each member names", "methods_and_checks": [{"for": ["50%: a vacancy of O, with amorphous InGaZnO₄"], "about": "Plane-wave PAW DFT, with waves that fade out about a cutoff of 510 eV and end at 561, the one k-point (¼, ¼, ¼) and 0.01 eV of Gaussian smearing. The meta-GGA r²SCAN and the screened hybrid HSE06 each relaxed all the atoms, at a fixed lattice. The learned potential PET-MAD proposed the forms. Each defect is in its lowest held charge, and a group such as OH is whole unless a note says otherwise. A layer's band edges are calculated apart, in the same functional on a k-mesh, and lined up by the potential at its inner atoms. They are the bulk material's, and lack a thin layer's confinement, though a monolayer's are those of the lone sheet. A crystal's have r²SCAN's shift from spin–orbit coupling, which nothing else has, and a glass's lie in the tails of its bands. Against 10 measured activation energies of H₂'s reaction with dangling bonds and of the H's loss, with zero-point terms, HSE06 was 0.35 eV off on average (16% of their size). That missed our marks, but beat predicting no change between like cases. The others' mean misses were: HISS 0.36 eV (17%), r²SCAN 0.39 eV (18%). At the Si and Ge of a channel, its barriers counted from H₂ in the gas were on average 0.33 eV too low (21%), and its energies to free an H atom 0.48 eV too high (18%). Some of the measured barriers count from H₂ dissolved in the oxide, which could move that first error by 0.1 eV (6%) either way. Those are all in Si, SiGe, SiC or SiO₂, and no other material's, passivant's or step's energy was checked. r²SCAN's anharmonic X–H stretches were on average 2.6% from 12 measured ones, some of them on free surfaces. That failed our check, as it did no better between like cases than predicting no change. Against 10 measured levels of dangling bonds at Si and SiC under SiO₂, HSE06 was 0.58 eV off on average (28% of the gap). That failed our check, as it did no better between like cases than predicting no change. On Si its +1/0 levels were on average 0.31 eV too low (28%), and its 0/−1 levels 0.13 eV too high (12%). On SiC those of a C adatom over a second-layer C, which may not be the measured centre, were 2.01 eV too high (62%). Against 46 measured levels of main-group defects in bulk crystals, placed in the middle of such stacks' channels, HSE06 gave a value for 43, and was 0.13 eV off on average (7% of the gap). That missed our marks, but beat predicting no change between like cases. Against 24 measured levels of transition metals placed likewise, HSE06 was 0.18 eV off on average (13% of the gap). That passed our check. Against 9 measured levels in insulators, which are less surely assigned, HSE06 gave a value for 7, and was 0.54 eV off on average (8% of the insulator's calculated gap), mostly too low. That missed our marks, but beat predicting no change between like cases. Against 36 measured valence offsets at insulators, HSE06 was 0.73 eV off on average (36% of their size), mostly too low. That missed our marks, but beat predicting no change between like cases. HSE06's isotropic hyperfine couplings were a median of 22% from 9 measured ones. That missed our marks, but beat predicting no change between like cases. For amorphous Al₂O₃ on amorphous InGaZnO₄, the HSE06 barrier for holes from amorphous InGaZnO₄ into amorphous Al₂O₃, as a mean over its interfaces, is 1.21 eV (127%) under one laboratory's measurement, and has the opposite sign, so which side's band edge is the higher is probably wrong here."}, {"for": ["75%: a vacancy of O, with amorphous In₃GaZn₂O₈"], "about": "Plane-wave PAW DFT, with waves that fade out about a cutoff of 510 eV and end at 561, the one k-point (¼, ¼, ¼) and 0.01 eV of Gaussian smearing. The meta-GGA r²SCAN and the screened hybrid HSE06 each relaxed all the atoms, at a fixed lattice. The learned potential PET-MAD proposed the forms. Each defect is in its lowest held charge, and a group such as OH is whole unless a note says otherwise. A layer's band edges are calculated apart, in the same functional on a k-mesh, and lined up by the potential at its inner atoms. They are the bulk material's, and lack a thin layer's confinement, though a monolayer's are those of the lone sheet. A crystal's have r²SCAN's shift from spin–orbit coupling, which nothing else has, and a glass's lie in the tails of its bands. Against 10 measured activation energies of H₂'s reaction with dangling bonds and of the H's loss, with zero-point terms, HSE06 was 0.35 eV off on average (16% of their size). That missed our marks, but beat predicting no change between like cases. The others' mean misses were: HISS 0.36 eV (17%), r²SCAN 0.39 eV (18%). At the Si and Ge of a channel, its barriers counted from H₂ in the gas were on average 0.33 eV too low (21%), and its energies to free an H atom 0.48 eV too high (18%). Some of the measured barriers count from H₂ dissolved in the oxide, which could move that first error by 0.1 eV (6%) either way. Those are all in Si, SiGe, SiC or SiO₂, and no other material's, passivant's or step's energy was checked. r²SCAN's anharmonic X–H stretches were on average 2.6% from 12 measured ones, some of them on free surfaces. That failed our check, as it did no better between like cases than predicting no change. Against 10 measured levels of dangling bonds at Si and SiC under SiO₂, HSE06 was 0.58 eV off on average (28% of the gap). That failed our check, as it did no better between like cases than predicting no change. On Si its +1/0 levels were on average 0.31 eV too low (28%), and its 0/−1 levels 0.13 eV too high (12%). On SiC those of a C adatom over a second-layer C, which may not be the measured centre, were 2.01 eV too high (62%). Against 46 measured levels of main-group defects in bulk crystals, placed in the middle of such stacks' channels, HSE06 gave a value for 43, and was 0.13 eV off on average (7% of the gap). That missed our marks, but beat predicting no change between like cases. Against 24 measured levels of transition metals placed likewise, HSE06 was 0.18 eV off on average (13% of the gap). That passed our check. Against 9 measured levels in insulators, which are less surely assigned, HSE06 gave a value for 7, and was 0.54 eV off on average (8% of the insulator's calculated gap), mostly too low. That missed our marks, but beat predicting no change between like cases. Against 36 measured valence offsets at insulators, HSE06 was 0.73 eV off on average (36% of their size), mostly too low. That missed our marks, but beat predicting no change between like cases. HSE06's isotropic hyperfine couplings were a median of 22% from 9 measured ones. That missed our marks, but beat predicting no change between like cases."}], "members": [{"member": "50%: a vacancy of O, with amorphous InGaZnO₄", "note": "At mid-gap HSE06 has the charge +2 when bare, and +1 with the passivant. Bare: In charge +2 the atoms ended in different forms in HSE06 and r²SCAN, so part of their difference is one of structure. ", "HSE06": -3.88, "HISS": -4.01, "r²SCAN": -4.49}, {"member": "75%: a vacancy of O, with amorphous In₃GaZn₂O₈", "note": "At mid-gap HSE06 has the charge +2 when bare, and +1 with the passivant. Bare: In r²SCAN charge +2 lies 1.57 eV lower, by its relaxation alone, once the defect has moved to a site nearby, which isn't counted here.", "HSE06": -3.71, "HISS": -3.94, "r²SCAN": -4.29}], "agreement": {"margin": 0.05, "all methods": {"on_each_member's_sign": {"agree": 2, "disagree": 0}, "on_each_pair's_order": {"agree": 1, "disagree": 0}}, "HISS against HSE06": {"on_each_member's_sign": {"agree": 2, "disagree": 0}, "on_each_pair's_order": {"agree": 1, "disagree": 0}, "mean_difference": -0.18, "mean_absolute_difference_as_percent_of_the_mean_size": 4.7, "mean_absolute_difference_in_changes_between_members_as_percent_of_their_mean_size": 58.8}, "r²SCAN against HSE06": {"on_each_member's_sign": {"agree": 2, "disagree": 0}, "on_each_pair's_order": {"agree": 1, "disagree": 0}, "mean_difference": -0.595, "mean_absolute_difference_as_percent_of_the_mean_size": 15.7, "mean_absolute_difference_in_changes_between_members_as_percent_of_their_mean_size": 17.6}}}]}